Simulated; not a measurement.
{"material": "amorphous Al₂Zr₂O₇ on Si", "family": "amorphous insulators on silicon, germanium and other cubic channels", "design": {"channel": "Si", "host": "Al", "guest": "Zr", "share": 0.5, "nitrogen": 0}, "what": "one cell of amorphous Al₂Zr₂O₇", "formula": "Al20Zr20O70", "method": "Quenched from the melt with the learned potential PET-MAD, which also gave the vibrations, and relaxed with its cell in r²SCAN (our DFT code). The gap with vibrations is from one snapshot, so its difference from the gap at rest is noisy. A gap is at Γ. It passes over one filled level for every 20 anions, and up to as many empty ones that are spread over fewer than ten atoms. The optical permittivity is from r²SCAN in VASP.", "check_against_measurements": {"summary": "This method failed its check, against internal photoemission from one group on 12 channels and photoemission from seven groups on silicon. Between channels, a change in the insulator's conduction edge over the channel's valence edge was 0.68 eV off (root mean square), where 0.5 was allowed and predicting no change gives 0.70. A change of insulator was 0.69 eV off for electrons, against 0.64, and 0.87 for holes, against 0.92. Without silica, both were about twice as far off as predicting no change. Against internal photoemission, the conduction edges of insulators other than silica lay 0.5 eV too low on silicon, on average, and 0.5 eV too high on germanium. Barriers for holes were 0.7 eV too high on average, and Al₂O₃'s and HfO₂'s on silicon 0.9 to 2.3 eV too high. Nine of the alloy channels weren't compared, SiGe among them. The channel's gap, which the barrier for electrons subtracts, is unchecked, as are the density, the permittivity and the bonds.", "properties": {}}, "caveats": ["By our own rule, a cell is partly crystallised if its cations' strongest Bragg peak is over half a perfect crystal's. Glassy ones have 0.15 to 0.4 of it, and some lie between.", "The hybrid's gaps of these glasses can miss those of real films by about 2 eV either way. Silica's is 9.9 eV against a measured 8.9 (Afanas'ev and Stesmans, 2000)."], "quench_ps": 13.8, "partly_crystallised": false, "density_g_cm3": 4.071, "optical_permittivity_zz": 3.45, "gap_ev": {"r2scan": 4.325, "hse06": 5.421, "dielectric_dependent_pbe0": 6.572, "dielectric_dependent_pbe0_with_vibrations": 6.374}, "cations": {"Al": {"anions_around": 4.45, "median_bond_angstrom": 1.789}, "Zr": {"anions_around": 6.1, "median_bond_angstrom": 2.118}}, "largest_force_left_ev_angstrom": 0.03, "structure_from_learned_potential": {"lattice_angstrom": [[11.248, 0.0, 0.0], [0.0, 11.248, 0.0], [0.0, 0.0, 11.248]], "sites_fractional": [["Zr", 0.8775, 0.3225, 0.672], ["O", 0.2989, 0.0747, 0.1363], ["O", 0.3712, 0.2103, 0.3746], ["Zr", 0.521, 0.5383, 0.9493], ["Al", 0.2969, 0.5516, 0.8209], ["Zr", 0.1594, 0.2503, 0.6782], ["O", 0.7169, 0.5199, 0.2324], ["Al", 0.5233, 0.138, 0.0101], ["Al", 0.7936, 0.9052, 0.1784], ["O", 0.7767, 0.9606, 0.3348], ["Al", 0.7696, 0.6927, 0.9738], ["O", 0.0516, 0.5788, 0.4975], ["O", 0.524, 0.1932, 0.1568], ["Al", 0.7234, 0.3165, 0.8771], ["Al", 0.0767, 0.7977, 0.2443], ["Al", 0.9046, 0.368, 0.0045], ["O", 0.0306, 0.4521, 0.0293], ["O", 0.5879, 0.3275, 0.3741], ["Al", 0.9023, 0.6082, 0.5401], ["O", 0.8132, 0.2634, 0.2436], ["O", 0.3211, 0.1781, 0.7087], ["O", 0.4923, 0.7666, 0.3658], ["O", 0.9652, 0.2248, 0.0369], ["Zr", 0.0552, 0.633, 0.0281], ["O", 0.4327, 0.9875, 0.2913], ["O", 0.809, 0.1647, 0.8721], ["Al", 0.742, 0.5608, 0.7484], ["O", 0.9353, 0.4731, 0.3385], ["O", 0.239, 0.3031, 0.0637], ["O", 0.0614, 0.6433, 0.2033], ["O", 0.4252, 0.8228, 0.0691], ["O", 0.2081, 0.7667, 0.5451], ["O", 0.7932, 0.0478, 0.1022], ["O", 0.4908, 0.5459, 0.4299], ["Zr", 0.6282, 0.9716, 0.6456], ["Zr", 0.1201, 0.4177, 0.4402], ["O", 0.9696, 0.7202, 0.6379], ["O", 0.1574, 0.3374, 0.8273], ["O", 0.2623, 0.8724, 0.8129], ["O", 0.4297, 0.7047, 0.5836], ["Al", 0.929, 0.9827, 0.3702], ["O", 0.7952, 0.6539, 0.4349], ["O", 0.9782, 0.0668, 0.2535], ["O", 0.5864, 0.9946, 0.9919], ["Zr", 0.5932, 0.9232, 0.3592], ["Zr", 0.41, 0.805, 0.7327], ["O", 0.9497, 0.9894, 0.9268], ["O", 0.2744, 0.51, 0.3868], ["Zr", 0.1212, 0.9125, 0.9083], ["O", 0.8086, 0.9211, 0.7472], ["Al", 0.2576, 0.1629, 0.0103], ["O", 0.2526, 0.3347, 0.5399], ["O", 0.8777, 0.378, 0.8484], ["Al", 0.8978, 0.3212, 0.3598], ["O", 0.8104, 0.6829, 0.8229], ["O", 0.989, 0.1643, 0.7319], ["Zr", 0.6498, 0.236, 0.5377], ["O", 0.2442, 0.7788, 0.2954], ["O", 0.2125, 0.5518, 0.9562], ["O", 0.7704, 0.842, 0.0167], ["O", 0.0357, 0.3589, 0.5975], ["O", 0.4287, 0.9455, 0.6004], ["O", 0.5428, 0.1289, 0.6849], ["Al", 0.8932, 0.1528, 0.1618], ["O", 0.8486, 0.5062, 0.6457], ["O", 0.0216, 0.755, 0.8916], ["O", 0.1428, 0.0976, 0.9228], ["O", 0.3912, 0.1573, 0.9282], ["O", 0.6376, 0.6185, 0.6542], ["Al", 0.9825, 0.1421, 0.9011], ["Zr", 0.3899, 0.1099, 0.551], ["Zr", 0.7625, 0.0023, 0.9256], ["Zr", 0.3436, 0.6815, 0.4251], ["O", 0.6135, 0.6883, 0.9976], ["O", 0.6409, 0.8566, 0.195], ["Al", 0.4051, 0.1363, 0.2428], ["Zr", 0.4603, 0.2626, 0.7841], ["O", 0.7537, 0.3504, 0.0382], ["Al", 0.1183, 0.6581, 0.6144], ["O", 0.6655, 0.4825, 0.8632], ["Al", 0.9022, 0.0336, 0.669], ["O", 0.5202, 0.4477, 0.0958], ["O", 0.48, 0.3082, 0.584], ["O", 0.2057, 0.5779, 0.7046], ["Al", 0.919, 0.7955, 0.7684], ["Zr", 0.6087, 0.6659, 0.4953], ["O", 0.6503, 0.8475, 0.5172], ["Al", 0.169, 0.3984, 0.9725], ["O", 0.5751, 0.0787, 0.4697], ["O", 0.5653, 0.8741, 0.7811], ["O", 0.7647, 0.1033, 0.6205], ["O", 0.955, 0.014, 0.5226], ["O", 0.5897, 0.2416, 0.9116], ["O", 0.4102, 0.6575, 0.848], ["O", 0.6947, 0.3187, 0.7059], ["Zr", 0.1149, 0.9234, 0.5497], ["O", 0.0479, 0.2816, 0.3656], ["O", 0.4022, 0.4301, 0.8367], ["O", 0.2092, 0.0688, 0.546], ["Zr", 0.6465, 0.3626, 0.1944], ["Zr", 0.3177, 0.892, 0.1764], ["Al", 0.5796, 0.8395, 0.0503], ["O", 0.05, 0.8756, 0.3816], ["O", 0.8711, 0.6122, 0.0595], ["O", 0.0327, 0.9239, 0.7194], ["Zr", 0.4128, 0.3826, 0.4355], ["O", 0.8167, 0.3011, 0.4944], ["O", 0.1447, 0.8495, 0.0921], ["O", 0.9084, 0.8018, 0.2179], ["Zr", 0.8629, 0.6109, 0.2569]]}, "structure_after_r2scan": {"lattice_angstrom": [[11.42, 0.035, 0.163], [0.035, 11.319, 0.11], [0.163, 0.11, 10.998]], "sites_fractional": [["Zr", 0.878, 0.3183, 0.6704], ["O", 0.3011, 0.077, 0.1496], ["O", 0.378, 0.2061, 0.382], ["Zr", 0.5198, 0.543, 0.9507], ["Al", 0.2944, 0.5519, 0.8216], ["Zr", 0.1556, 0.238, 0.6573], ["O", 0.7188, 0.5214, 0.2397], ["Al", 0.5315, 0.1423, 0.0077], ["Al", 0.7913, 0.9024, 0.1786], ["O", 0.7771, 0.9532, 0.3384], ["Al", 0.7663, 0.6959, 0.9721], ["O", 0.069, 0.5876, 0.4881], ["O", 0.5274, 0.1895, 0.1597], ["Al", 0.7128, 0.3237, 0.8725], ["Al", 0.0821, 0.7904, 0.2426], ["Al", 0.8945, 0.3606, 0.0002], ["O", 0.0147, 0.4447, 0.0345], ["O", 0.5914, 0.3246, 0.375], ["Al", 0.9121, 0.5955, 0.5216], ["O", 0.8241, 0.2763, 0.2392], ["O", 0.315, 0.1907, 0.7133], ["O", 0.4968, 0.7641, 0.3669], ["O", 0.9618, 0.2214, 0.0282], ["Zr", 0.0444, 0.6233, 0.0254], ["O", 0.4307, 0.9821, 0.3001], ["O", 0.7801, 0.1748, 0.8617], ["Al", 0.7485, 0.558, 0.7449], ["O", 0.9208, 0.4873, 0.3761], ["O", 0.2352, 0.2996, 0.0562], ["O", 0.0556, 0.6374, 0.2049], ["O", 0.4322, 0.8423, 0.0622], ["O", 0.2118, 0.7735, 0.5482], ["O", 0.8041, 0.048, 0.1102], ["O", 0.496, 0.5434, 0.438], ["Zr", 0.6247, 0.9697, 0.6567], ["Zr", 0.1272, 0.4272, 0.4288], ["O", 0.9709, 0.7108, 0.6337], ["O", 0.1122, 0.2959, 0.8392], ["O", 0.2552, 0.8655, 0.8118], ["O", 0.4299, 0.702, 0.5888], ["Al", 0.9283, 0.9738, 0.3678], ["O", 0.7963, 0.6669, 0.436], ["O", 0.9807, 0.0755, 0.264], ["O", 0.6027, 0.0061, 0.9828], ["Zr", 0.5927, 0.9233, 0.3629], ["Zr", 0.4053, 0.8032, 0.7357], ["O", 0.9633, 0.011, 0.9165], ["O", 0.2865, 0.51, 0.3788], ["Zr", 0.1181, 0.9082, 0.9106], ["O", 0.812, 0.9175, 0.7542], ["Al", 0.2682, 0.1588, 0.016], ["O", 0.2512, 0.3364, 0.5311], ["O", 0.8675, 0.3847, 0.8435], ["Al", 0.9024, 0.3302, 0.36], ["O", 0.8124, 0.6785, 0.8201], ["O", 0.9853, 0.1572, 0.7223], ["Zr", 0.6519, 0.2325, 0.5398], ["O", 0.2494, 0.7691, 0.2929], ["O", 0.1921, 0.5353, 0.9455], ["O", 0.7701, 0.8443, 0.014], ["O", 0.0355, 0.3554, 0.5866], ["O", 0.4242, 0.9472, 0.6068], ["O", 0.5389, 0.1282, 0.6909], ["Al", 0.899, 0.1555, 0.1661], ["O", 0.851, 0.5017, 0.6357], ["O", 0.0143, 0.7542, 0.8962], ["O", 0.1634, 0.0836, 0.9332], ["O", 0.3988, 0.1502, 0.9301], ["O", 0.6385, 0.6155, 0.6588], ["Al", 0.0278, 0.1574, 0.8944], ["Zr", 0.3933, 0.1117, 0.5577], ["Zr", 0.7841, 0.0172, 0.9291], ["Zr", 0.3506, 0.6784, 0.4269], ["O", 0.612, 0.6925, 0.9959], ["O", 0.6381, 0.8648, 0.192], ["Al", 0.4106, 0.131, 0.2494], ["Zr", 0.4564, 0.2689, 0.7844], ["O", 0.7463, 0.3486, 0.0365], ["Al", 0.1207, 0.6613, 0.6136], ["O", 0.6626, 0.486, 0.8627], ["Al", 0.8987, 0.0299, 0.6685], ["O", 0.5207, 0.4562, 0.1054], ["O", 0.4786, 0.307, 0.586], ["O", 0.2093, 0.5757, 0.6994], ["Al", 0.9196, 0.7895, 0.7637], ["Zr", 0.6119, 0.6653, 0.4982], ["O", 0.6418, 0.8471, 0.5257], ["Al", 0.1479, 0.3837, 0.9692], ["O", 0.5742, 0.0776, 0.4722], ["O", 0.5572, 0.8649, 0.7886], ["O", 0.7603, 0.0952, 0.6217], ["O", 0.9539, 0.0054, 0.5212], ["O", 0.5756, 0.2651, 0.9162], ["O", 0.3998, 0.6571, 0.8606], ["O", 0.693, 0.3234, 0.6979], ["Zr", 0.1161, 0.9256, 0.5472], ["O", 0.0532, 0.3073, 0.3374], ["O", 0.3969, 0.4328, 0.8365], ["O", 0.2036, 0.0787, 0.5559], ["Zr", 0.6481, 0.3678, 0.1959], ["Zr", 0.3208, 0.8933, 0.1783], ["Al", 0.5863, 0.8508, 0.0388], ["O", 0.0551, 0.8734, 0.3769], ["O", 0.8647, 0.6153, 0.0614], ["O", 0.0332, 0.9145, 0.7163], ["Zr", 0.4179, 0.3828, 0.434], ["O", 0.8211, 0.2881, 0.4932], ["O", 0.1479, 0.849, 0.0945], ["O", 0.9088, 0.8023, 0.2173], ["Zr", 0.8582, 0.6171, 0.2605]]}, "run_times": ["r²SCAN and HSE06 on the channel's crystal in our DFT code (8 atoms): 26 s on 16 vCPUs (Intel Xeon).", "melt, quench and vibrations of the glass with PET-MAD, 6 runs (110 atoms): 1,083 to 4,447 s each on 4 vCPUs (AMD EPYC, Intel Xeon).", "r²SCAN relaxation of the glass in our DFT code, 6 runs (110 atoms): 102 to 348 s each on 16 vCPUs (AMD EPYC, Intel Xeon).", "levels of the glass in our DFT code, once with HSE06 and twice with dielectric-dependent PBE0, 6 runs (110 atoms): 188 to 1,112 s each on 16 vCPUs (AMD EPYC, Intel Xeon).", "melt and quench of the insulator on the channel with PET-MAD, 10 runs (225 atoms): 626 to 2,172 s each on 16 vCPUs (AMD EPYC, Intel Xeon).", "r²SCAN relaxation of the stack in our DFT code, 10 runs (225 atoms): 92 to 371 s each on 16 vCPUs (AMD EPYC, Intel Xeon)."]}